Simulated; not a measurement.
{"formula": "La2PdAl3", "space_group": "R-3m", "property": "plasma frequency and Fermi velocity", "method": {"name": "r²SCAN", "program": "The DFT code and BoltzTraP2 26.3.1", "known_error": "In our tests on 28 metals, its plasma frequencies missed the measured ones by 13% in the median and were mostly too high, most of all in the magnets Fe and FeSn, at 1.7 and 2.6 times the measured."}, "notes": ["BoltzTraP2 interpolated the bands from 1156 irreducible k-points. The sums over the Fermi surface are at 300 K, without spin–orbit coupling. The plasma frequency is Drude's, unscreened. All electrons are taken to have one mean free path λ, which isn't calculated. Correlations that make electrons heavier are left out."], "structure": {"cell": {"a": 5.706, "c": 13.689}, "sites": [["La", "6c", 0, 0, 0.3775], ["Pd", "3a", 0, 0, 0], ["Al", "9d", 0.5, 0, 0.5]], "relaxed_in": "r²SCAN", "starting_structure": "a calculated one from the Alexandria database"}, "values": {"plasma_frequency_eV": 4.19, "rms_fermi_velocity_1e5_m_per_s": 5.22, "resistivity_times_mean_free_path_1e-16_ohm_m2": 15.7, "lowest_plasma_frequency_eV": 4.01, "highest_plasma_frequency_eV": 4.53, "resistivity_times_mean_free_path_along_best_axis_1e-16_ohm_m2": 13.4, "resistivity_times_mean_free_path_along_worst_axis_1e-16_ohm_m2": 17.1}, "ground_state": {"method": "r²SCAN", "program": "dft", "energy_above_hull_meV_per_atom": 22, "magnetic_order": "none"}, "notes_on_the_results": {"notes": ["The plasma frequency is 4.01 eV in the ab plane and 4.53 along c, with a root mean square of 4.19. On their own k-mesh, these sums have 0.53 states per eV and atom at the Fermi level.", "The resistivity times λ is 17.1 × 10⁻¹⁶ Ω m² in the ab plane and 13.4 along c, with a harmonic mean of 15.7.", "The remaining notes are on the crystal's structure and ground state.", "Another structure of this formula, one from Alexandria in space group P6_3/mmc, lies 7 meV per atom below the crystal."]}, "run_times": {"this_property": ["r²SCAN single point with band energies, 2 runs (6 atoms, 7×7×7 k-mesh): 10 s (bands at 65 k-points) and 13 s (bands at 189 k-points) on 4 vCPUs (Intel Xeon).", "r²SCAN single point with band energies, 5 runs (6 atoms, 7×7×7 k-mesh): from 4 s (bands at 320 k-points) to 32 s (bands at 1,156 k-points) on 16 vCPUs, summing to 57 s.", "BoltzTraP2, band interpolation and Boltzmann transport, 4 runs (6 atoms, 5 bands): from 6 s (65 irreducible k-points) to 11 s (1,156 irreducible k-points) on 4 vCPUs (Intel Xeon), summing to 29 s.", "Together these used 19 vCPU-minutes."]}}